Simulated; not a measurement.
{"material": "amorphous Ga₀.₆Al₀.₄O₁.₀₉N₀.₂₇ on Si", "family": "amorphous insulators on silicon, germanium and other cubic channels", "design": {"channel": "Si", "host": "Ga", "guest": "Al", "share": 0.4, "nitrogen": 0.2}, "what": "one cell of amorphous Ga₀.₆Al₀.₄O₁.₀₉N₀.₂₇", "formula": "Al22Ga33N15O60", "method": "Quenched from the melt with the learned potential PET-MAD, which also gave the vibrations, and relaxed with its cell in r²SCAN (our DFT code). The gap with vibrations is from one snapshot, so its difference from the gap at rest is noisy. A gap is at Γ. It passes over one filled level for every 20 anions, and up to as many empty ones that are spread over fewer than ten atoms. The optical permittivity is from r²SCAN in VASP.", "check_against_measurements": {"summary": "This method failed its check, against internal photoemission from one group on 12 channels and photoemission from seven groups on silicon. Between channels, a change in the insulator's conduction edge over the channel's valence edge was 0.68 eV off (root mean square), where 0.5 was allowed and predicting no change gives 0.70. A change of insulator was 0.69 eV off for electrons, against 0.64, and 0.87 for holes, against 0.92. Without silica, both were about twice as far off as predicting no change. Against internal photoemission, the conduction edges of insulators other than silica lay 0.5 eV too low on silicon, on average, and 0.5 eV too high on germanium. Barriers for holes were 0.7 eV too high on average, and Al₂O₃'s and HfO₂'s on silicon 0.9 to 2.3 eV too high. Nine of the alloy channels weren't compared, SiGe among them. The channel's gap, which the barrier for electrons subtracts, is unchecked, as are the density, the permittivity and the bonds.", "properties": {}}, "caveats": ["By our own rule, a cell is partly crystallised if its cations' strongest Bragg peak is over half a perfect crystal's. Glassy ones have 0.15 to 0.4 of it, and some lie between.", "The hybrid's gaps of these glasses can miss those of real films by about 2 eV either way. Silica's is 9.9 eV against a measured 8.9 (Afanas'ev and Stesmans, 2000)."], "quench_ps": 14.1, "partly_crystallised": false, "density_g_cm3": 3.839, "optical_permittivity_zz": 3.177, "gap_ev": {"r2scan": 2.138, "hse06": 3.057, "dielectric_dependent_pbe0": 4.341, "dielectric_dependent_pbe0_with_vibrations": 4.348}, "cations": {"Al": {"anions_around": 4.182, "median_bond_angstrom": 1.8}, "Ga": {"anions_around": 4.0, "median_bond_angstrom": 1.886}}, "largest_force_left_ev_angstrom": 0.033, "structure_from_learned_potential": {"lattice_angstrom": [[12.089, 0.0, 0.0], [0.0, 12.089, 0.0], [0.0, 0.0, 12.089]], "sites_fractional": [["Al", 0.8674, 0.1197, 0.2815], ["Ga", 0.2848, 0.0882, 0.8028], ["Ga", 0.5575, 0.7944, 0.5196], ["O", 0.0412, 0.6081, 0.2324], ["O", 0.2716, 0.3862, 0.9844], ["Ga", 0.8833, 0.7776, 0.7461], ["Al", 0.5462, 0.6192, 0.9513], ["O", 0.7435, 0.5438, 0.6636], ["Ga", 0.8273, 0.141, 0.7223], ["Ga", 0.8025, 0.5243, 0.5155], ["O", 0.5297, 0.0528, 0.4252], ["Ga", 0.7427, 0.929, 0.3722], ["O", 0.8593, 0.0567, 0.1382], ["O", 0.8569, 0.6985, 0.0829], ["Ga", 0.1741, 0.1406, 0.3005], ["O", 0.4477, 0.7334, 0.8956], ["Al", 0.9292, 0.3096, 0.3734], ["O", 0.764, 0.2548, 0.6516], ["N", 0.7221, 0.8107, 0.7639], ["O", 0.181, 0.1868, 0.4516], ["O", 0.3024, 0.8975, 0.046], ["N", 0.0225, 0.5171, 0.9884], ["Ga", 0.4999, 0.2761, 0.7499], ["Al", 0.9072, 0.8116, 0.9999], ["Ga", 0.9651, 0.4385, 0.8607], ["N", 0.2623, 0.6662, 0.3614], ["O", 0.0755, 0.2845, 0.0749], ["Ga", 0.4877, 0.0851, 0.5741], ["O", 0.0323, 0.2901, 0.842], ["Ga", 0.5256, 0.5811, 0.5207], ["N", 0.279, 0.0334, 0.2871], ["O", 0.9726, 0.1355, 0.6739], ["Ga", 0.0341, 0.9358, 0.371], ["O", 0.0397, 0.7802, 0.3827], ["O", 0.4082, 0.5739, 0.0024], ["O", 0.2118, 0.4765, 0.1646], ["Ga", 0.0672, 0.6406, 0.8715], ["O", 0.8242, 0.4932, 0.1286], ["N", 0.5267, 0.6943, 0.4025], ["O", 0.6696, 0.8907, 0.5088], ["O", 0.0598, 0.3554, 0.5937], ["O", 0.7882, 0.1466, 0.872], ["Al", 0.1639, 0.3281, 0.488], ["Ga", 0.2972, 0.915, 0.1987], ["O", 0.6292, 0.4901, 0.4651], ["O", 0.4172, 0.8682, 0.2855], ["Ga", 0.9545, 0.577, 0.1169], ["Al", 0.7295, 0.6174, 0.0887], ["Ga", 0.3002, 0.4707, 0.6835], ["Ga", 0.3275, 0.2827, 0.8942], ["Al", 0.4048, 0.3403, 0.5201], ["Al", 0.7395, 0.2854, 0.9041], ["Ga", 0.1647, 0.8057, 0.0438], ["O", 0.3079, 0.5836, 0.7737], ["O", 0.6574, 0.2409, 0.4284], ["Ga", 0.6528, 0.6742, 0.7191], ["O", 0.8061, 0.9221, 0.9698], ["Ga", 0.4081, 0.8713, 0.9392], ["O", 0.3588, 0.9574, 0.8209], ["O", 0.0229, 0.8796, 0.0673], ["Al", 0.6715, 0.379, 0.385], ["O", 0.6266, 0.334, 0.8165], ["O", 0.0672, 0.3413, 0.351], ["Ga", 0.9309, 0.7183, 0.4802], ["Al", 0.416, 0.2806, 0.2589], ["O", 0.0791, 0.9914, 0.5105], ["O", 0.1858, 0.8034, 0.1974], ["N", 0.5347, 0.693, 0.6281], ["Al", 0.7016, 0.4602, 0.7779], ["Al", 0.3246, 0.6462, 0.8961], ["O", 0.7549, 0.27, 0.0428], ["Al", 0.7815, 0.25, 0.51], ["Al", 0.5839, 0.4753, 0.1694], ["N", 0.8179, 0.3885, 0.443], ["O", 0.1876, 0.545, 0.5887], ["N", 0.3515, 0.0113, 0.5411], ["O", 0.451, 0.4109, 0.1776], ["O", 0.2127, 0.1719, 0.9115], ["Ga", 0.3455, 0.4704, 0.0883], ["O", 0.8206, 0.0113, 0.6421], ["Ga", 0.3872, 0.0014, 0.3883], ["O", 0.6141, 0.5698, 0.827], ["Ga", 0.0732, 0.2417, 0.6999], ["Al", 0.8393, 0.0707, 0.9925], ["N", 0.029, 0.5342, 0.763], ["Ga", 0.2091, 0.067, 0.5482], ["Ga", 0.1271, 0.4206, 0.0431], ["O", 0.9168, 0.7959, 0.6059], ["O", 0.3832, 0.3737, 0.781], ["Al", 0.0756, 0.2046, 0.9568], ["O", 0.5531, 0.9385, 0.9339], ["O", 0.1929, 0.1352, 0.69], ["Al", 0.7899, 0.3513, 0.155], ["Al", 0.0004, 0.0166, 0.1205], ["O", 0.652, 0.7181, 0.9981], ["Al", 0.6018, 0.1414, 0.3342], ["N", 0.5803, 0.0328, 0.6885], ["Al", 0.184, 0.3842, 0.2735], ["O", 0.9582, 0.5707, 0.5264], ["O", 0.6446, 0.6041, 0.2146], ["O", 0.4879, 0.2463, 0.6012], ["O", 0.7119, 0.8235, 0.2756], ["Ga", 0.3937, 0.7306, 0.3376], ["O", 0.9927, 0.0875, 0.9852], ["O", 0.4507, 0.3264, 0.3891], ["Ga", 0.6935, 0.9322, 0.6585], ["O", 0.8146, 0.4035, 0.8544], ["O", 0.7262, 0.0676, 0.3084], ["O", 0.511, 0.1787, 0.2307], ["O", 0.4013, 0.4944, 0.5457], ["N", 0.0375, 0.0574, 0.2632], ["Ga", 0.2684, 0.5569, 0.4638], ["O", 0.2651, 0.2653, 0.2423], ["O", 0.8711, 0.2676, 0.2426], ["N", 0.4281, 0.1693, 0.8418], ["Al", 0.0504, 0.5088, 0.621], ["O", 0.2755, 0.3361, 0.5911], ["O", 0.887, 0.943, 0.4203], ["Al", 0.1299, 0.7033, 0.2905], ["O", 0.6673, 0.3794, 0.2388], ["Ga", 0.6785, 0.846, 0.9168], ["O", 0.7878, 0.6607, 0.436], ["N", 0.1932, 0.7002, 0.943], ["Ga", 0.9351, 0.0542, 0.5355], ["O", 0.2414, 0.4232, 0.4], ["N", 0.9557, 0.753, 0.8725], ["Ga", 0.5057, 0.0334, 0.8193], ["Ga", 0.6736, 0.6932, 0.3333], ["N", 0.8938, 0.1715, 0.4379], ["O", 0.6213, 0.5161, 0.0352]]}, "structure_after_r2scan": {"lattice_angstrom": [[11.96, 0.034, 0.131], [0.034, 12.046, 0.063], [0.131, 0.063, 12.204]], "sites_fractional": [["Al", 0.8711, 0.1206, 0.2798], ["Ga", 0.2852, 0.0873, 0.7985], ["Ga", 0.5495, 0.8012, 0.5253], ["O", 0.0411, 0.6099, 0.2297], ["O", 0.2764, 0.3801, 0.9866], ["Ga", 0.8863, 0.7753, 0.748], ["Al", 0.5479, 0.6193, 0.954], ["O", 0.7402, 0.5419, 0.6623], ["Ga", 0.8249, 0.1403, 0.7228], ["Ga", 0.8006, 0.5229, 0.5144], ["O", 0.5328, 0.0475, 0.4219], ["Ga", 0.7445, 0.9287, 0.375], ["O", 0.8591, 0.0604, 0.1359], ["O", 0.8574, 0.6999, 0.0826], ["Ga", 0.1724, 0.1414, 0.3023], ["O", 0.4492, 0.7321, 0.8933], ["Al", 0.9268, 0.3099, 0.3727], ["O", 0.7559, 0.2498, 0.6496], ["N", 0.7234, 0.8085, 0.7651], ["O", 0.1807, 0.1866, 0.4523], ["O", 0.3016, 0.9015, 0.0442], ["N", 0.0256, 0.5155, 0.9876], ["Ga", 0.5035, 0.2736, 0.7451], ["Al", 0.908, 0.8137, 0.9997], ["Ga", 0.9661, 0.4406, 0.8615], ["N", 0.2638, 0.6647, 0.3584], ["O", 0.074, 0.2794, 0.0717], ["Ga", 0.4895, 0.082, 0.5703], ["O", 0.0343, 0.2919, 0.8404], ["Ga", 0.5246, 0.5859, 0.5247], ["N", 0.2741, 0.0288, 0.2912], ["O", 0.9712, 0.1413, 0.6706], ["Ga", 0.0354, 0.936, 0.3704], ["O", 0.0407, 0.7795, 0.3819], ["O", 0.4078, 0.5729, 0.0015], ["O", 0.2097, 0.4737, 0.1627], ["Ga", 0.0697, 0.6419, 0.8714], ["O", 0.8241, 0.4948, 0.1304], ["N", 0.525, 0.7004, 0.4088], ["O", 0.6717, 0.8873, 0.5113], ["O", 0.0581, 0.3585, 0.5946], ["O", 0.7881, 0.1478, 0.8738], ["Al", 0.1627, 0.3282, 0.4889], ["Ga", 0.2978, 0.9168, 0.1961], ["O", 0.6268, 0.492, 0.4679], ["O", 0.4198, 0.8686, 0.2785], ["Ga", 0.9562, 0.5777, 0.1154], ["Al", 0.7286, 0.6205, 0.0916], ["Ga", 0.2987, 0.471, 0.6831], ["Ga", 0.33, 0.2798, 0.8912], ["Al", 0.4064, 0.3414, 0.5209], ["Al", 0.7377, 0.2865, 0.9074], ["Ga", 0.1651, 0.8063, 0.0447], ["O", 0.2993, 0.5783, 0.7792], ["O", 0.656, 0.2379, 0.4282], ["Ga", 0.6511, 0.6747, 0.7201], ["O", 0.8049, 0.9233, 0.9698], ["Ga", 0.4056, 0.8701, 0.9355], ["O", 0.3572, 0.9542, 0.8168], ["O", 0.0226, 0.8805, 0.068], ["Al", 0.6648, 0.3788, 0.3884], ["O", 0.6255, 0.3337, 0.8179], ["O", 0.0666, 0.3409, 0.3514], ["Ga", 0.9297, 0.7187, 0.48], ["Al", 0.4185, 0.2843, 0.2629], ["O", 0.0802, 0.9903, 0.508], ["O", 0.1877, 0.8033, 0.196], ["N", 0.5319, 0.6954, 0.6325], ["Al", 0.7016, 0.4602, 0.7789], ["Al", 0.3258, 0.6449, 0.8955], ["O", 0.7523, 0.2738, 0.045], ["Al", 0.7789, 0.2476, 0.5096], ["Al", 0.5831, 0.4791, 0.175], ["N", 0.8139, 0.387, 0.4432], ["O", 0.1879, 0.5482, 0.5902], ["N", 0.3534, 0.0077, 0.5371], ["O", 0.45, 0.4136, 0.181], ["O", 0.2134, 0.1704, 0.9077], ["Ga", 0.3465, 0.4672, 0.087], ["O", 0.825, 0.0084, 0.6468], ["Ga", 0.3893, 0.999, 0.3845], ["O", 0.616, 0.5703, 0.8307], ["Ga", 0.0746, 0.2434, 0.6991], ["Al", 0.8395, 0.0697, 0.9919], ["N", 0.0256, 0.5397, 0.7627], ["Ga", 0.2097, 0.0646, 0.5472], ["Ga", 0.1282, 0.4156, 0.0429], ["O", 0.9182, 0.7898, 0.6077], ["O", 0.3833, 0.3717, 0.7759], ["Al", 0.0751, 0.2038, 0.9529], ["O", 0.5516, 0.9373, 0.9296], ["O", 0.1926, 0.1324, 0.6877], ["Al", 0.789, 0.3525, 0.1565], ["Al", 0.001, 0.0185, 0.1189], ["O", 0.651, 0.7194, 0.0002], ["Al", 0.6051, 0.14, 0.3335], ["N", 0.5807, 0.0284, 0.683], ["Al", 0.1852, 0.3869, 0.2763], ["O", 0.958, 0.5692, 0.5243], ["O", 0.6415, 0.6084, 0.2184], ["O", 0.4888, 0.2442, 0.5982], ["O", 0.7146, 0.8257, 0.2778], ["Ga", 0.3954, 0.733, 0.3367], ["O", 0.9935, 0.0854, 0.9811], ["O", 0.4554, 0.3339, 0.3896], ["Ga", 0.6973, 0.9278, 0.6579], ["O", 0.8145, 0.4036, 0.8548], ["O", 0.7309, 0.0668, 0.3081], ["O", 0.5119, 0.1797, 0.2347], ["O", 0.401, 0.4951, 0.5485], ["N", 0.0351, 0.0582, 0.2615], ["Ga", 0.2692, 0.5582, 0.4645], ["O", 0.2677, 0.2667, 0.2474], ["O", 0.8718, 0.2694, 0.2428], ["N", 0.4291, 0.1664, 0.8356], ["Al", 0.0485, 0.512, 0.622], ["O", 0.274, 0.3348, 0.5896], ["O", 0.8879, 0.9391, 0.4254], ["Al", 0.1305, 0.7025, 0.2889], ["O", 0.666, 0.3816, 0.2429], ["Ga", 0.6791, 0.8458, 0.9157], ["O", 0.7874, 0.6608, 0.436], ["N", 0.1946, 0.7034, 0.9427], ["Ga", 0.9356, 0.0545, 0.5358], ["O", 0.2398, 0.4257, 0.4013], ["N", 0.9587, 0.7564, 0.8731], ["Ga", 0.5061, 0.0297, 0.8142], ["Ga", 0.6727, 0.6959, 0.3366], ["N", 0.8938, 0.1706, 0.4368], ["O", 0.6213, 0.5183, 0.041]]}, "run_times": ["r²SCAN and HSE06 on the channel's crystal in our DFT code (8 atoms): 26 s on 16 vCPUs (Intel Xeon).", "melt, quench and vibrations of the glass with PET-MAD, 6 runs (130 atoms): 3,123 to 5,122 s each on 4 vCPUs (AMD EPYC).", "r²SCAN relaxation of the glass in our DFT code, 6 runs (130 atoms): 196 to 687 s each on 16 vCPUs (AMD EPYC).", "levels of the glass in our DFT code, once with HSE06 and twice with dielectric-dependent PBE0, 6 runs (130 atoms): 336 to 909 s each on 16 vCPUs (AMD EPYC, Intel Xeon).", "melt and quench of the insulator on the channel with PET-MAD, 10 runs (244 atoms): 573 to 1,745 s each on 16 vCPUs (AMD EPYC, Intel Xeon).", "r²SCAN relaxation of the stack in our DFT code, 10 runs (244 atoms): 119 to 172 s each on 16 vCPUs (AMD EPYC, Intel Xeon)."]}